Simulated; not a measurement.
{"series": "adsorption of a growth species, as the reaction changes (crystal: GaSb; face: (110); cover: none)", "what_changes": "the reaction", "about": "These values are gathered from the members' own records, and the series may have further members that aren't given here. A pair of members is compared in the methods that have both. The methods disagree on it if two put it in opposite orders, each by more than any stated margin, and it's otherwise too close to tell if one is within that margin. Signs are counted likewise. A percentage is null where the mean size is within the margin. Agreement between methods doesn't show that they're right.", "quantities": [{"quantity": "the adsorption energy, in eV", "methods_and_checks": ["Plane-wave PAW DFT on slabs in the DFT code, with no zero-point terms. A learned potential proposed the structures, r²SCAN+rVV10 converged them, and any other method is a single point on those. This sort of step hasn't been checked against measurements. Where 17 of our saddles' energies from the gas were set against experiments, mostly for small molecules on silicon and metals, r²SCAN+rVV10 was off by 0.38 eV on average (70% of their mean size), and too low in 16. On the same structures the error was 0.30 eV (55%) in rev-vdW-DF2, 0.28 eV (51%) in RPBE. RPBE has no dispersion term, so can put a state that dispersion binds, as it does a large adsorbed molecule, far too high. The methods' agreement is therefore also counted without it."], "members": [{"member": "As₂(g) → As₂*", "note": "Its own record lists a doubt.", "r²SCAN+rVV10": -1.57, "HSE06-D3(BJ)": -1.97, "rev-vdW-DF2": -1.41, "RPBE": -0.62}, {"member": "As₄(g) → As₄*", "r²SCAN+rVV10": -0.76, "HSE06-D3(BJ)": -1.24, "rev-vdW-DF2": -0.71, "RPBE": 0.18, "ωB97M-V": -0.68}, {"member": "GaCH₃(g) → GaCH₃*", "r²SCAN+rVV10": -1.84, "HSE06-D3(BJ)": -1.86, "rev-vdW-DF2": -1.56, "RPBE": -1.13, "ωB97M-V": -1.43}, {"member": "GaCl(g) → GaCl*", "r²SCAN+rVV10": -1.37, "HSE06-D3(BJ)": -1.48, "rev-vdW-DF2": -1.11, "RPBE": -0.45, "ωB97M-V": -1.07}, {"member": "InCH₃(g) → InCH₃*", "r²SCAN+rVV10": -1.88, "HSE06-D3(BJ)": -1.95, "rev-vdW-DF2": -1.57, "RPBE": -1.07, "ωB97M-V": -1.61}, {"member": "InCl(g) → InCl*", "r²SCAN+rVV10": -1.58, "HSE06-D3(BJ)": -1.73, "rev-vdW-DF2": -1.29, "RPBE": -0.56, "ωB97M-V": -1.39}, {"member": "P₂(g) → P₂*", "note": "Its own record lists a doubt.", "r²SCAN+rVV10": -1.26, "HSE06-D3(BJ)": -1.57, "rev-vdW-DF2": -1.17, "RPBE": -0.45}, {"member": "Sb₂(g) → Sb₂*", "note": "Its own record lists a doubt. It opens a bond of the surface's as it binds.", "r²SCAN+rVV10": -2.09, "HSE06-D3(BJ)": -2.56, "rev-vdW-DF2": -1.94, "RPBE": -1.23}], "agreement": {"margin": 0.03, "all methods but RPBE": {"on_each_member's_sign": {"agree": 8, "disagree": 0}, "on_each_pair's_order": {"agree": 23, "disagree": 2, "too_close_to_tell": 3}}, "all methods": {"on_each_member's_sign": {"agree": 7, "disagree": 1}, "on_each_pair's_order": {"agree": 23, "disagree": 3, "too_close_to_tell": 2}}, "HSE06-D3(BJ) against r²SCAN+rVV10": {"on_each_member's_sign": {"agree": 8, "disagree": 0}, "on_each_pair's_order": {"agree": 24, "disagree": 2, "too_close_to_tell": 2}, "mean_difference": -0.251, "mean_absolute_difference_as_percent_of_the_mean_size": 16.3, "mean_absolute_difference_in_changes_between_members_as_percent_of_their_mean_size": 45.2}, "rev-vdW-DF2 against r²SCAN+rVV10": {"on_each_member's_sign": {"agree": 8, "disagree": 0}, "on_each_pair's_order": {"agree": 25, "disagree": 1, "too_close_to_tell": 2}, "mean_difference": 0.199, "mean_absolute_difference_as_percent_of_the_mean_size": 12.9, "mean_absolute_difference_in_changes_between_members_as_percent_of_their_mean_size": 23.9}, "ωB97M-V against r²SCAN+rVV10": {"on_each_member's_sign": {"agree": 5, "disagree": 0}, "on_each_pair's_order": {"agree": 10, "disagree": 0}, "mean_difference": 0.25, "mean_absolute_difference_as_percent_of_the_mean_size": 16.8, "mean_absolute_difference_in_changes_between_members_as_percent_of_their_mean_size": 28.4}, "RPBE against r²SCAN+rVV10": {"on_each_member's_sign": {"agree": 7, "disagree": 1}, "on_each_pair's_order": {"agree": 25, "disagree": 1, "too_close_to_tell": 2}, "mean_difference": 0.878, "mean_absolute_difference_as_percent_of_the_mean_size": 56.8, "mean_absolute_difference_in_changes_between_members_as_percent_of_their_mean_size": 24.0}}}]}